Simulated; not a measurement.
{"film": "Ir", "face": "Ir(111)", "precursor": "Ir(EtCp)(cod)", "co_reactants": ["H2O"], "abbreviations": {"EtCpH": "1-ethylcyclopentadiene, C7H10", "EtCp": "ethylcyclopentadienyl, C7H9", "cod": "1,5-cyclooctadiene, C8H12"}, "about": "A calculated cycle of thermal atomic layer deposition (ALD), in growth on one face of the film itself, so it says nothing of nucleation on another material. Its values are calculated, and use a measurement only where they say so. The precursor and the process may never have been tried, and volatility wasn't calculated. * marks an adsorbed species, (g) a gas and (s) a solid. Formulas show which atoms are joined, and no multiple bonds.", "caveat": "In rev-vdW-DF2's tests of this slab with Cl, CO and an adatom, a finer k-mesh than the energies' moved an energy of adsorption by up to 0.02 eV (1.0%), a wider cell (where the site was the same) by 0.05 eV (2.3%), and more held layers by 0.06 eV (2.9%), where the percentages are of those energies' mean size.", "series": ["Thermal ALD on Ir(111) with H2O, in which the metal's precursor changes", "Thermal ALD on Ir(111) from Ir(EtCp)(cod), in which the co-reactant changes", "Thermal ALD from Ir(EtCp)(cod) and H2O, in which the film or its face changes"], "conditions": "Ir(EtCp)(cod) at 10 Pa for 2 s, then H2O at 100 Pa for 10 s, each followed by 5 s in vacuum.", "method": {"slab": "The slab was cut from the crystal at rev-vdW-DF2's lattice (a = 3.859 Å), and is 11.1 Å thick, with its lowest 67% of atoms held.", "dft": "Plane-wave PAW DFT in our DFT code. Each adsorbed fragment and each step was calculated alone on a slab about 11 to 14 Å wide. Learned potentials proposed poses and paths, and rev-vdW-DF2 gave the structures and the adsorbates' harmonic vibrations. r²SCAN+rVV10, optB88-vdW and RPBE are single points on those. optB88-vdW is close kin to rev-vdW-DF2, so their agreement shows little. RPBE has no dispersion, and can leave a molecule unbound on those structures, which acts as a false barrier to its landing, so its kinetics means little for bulky precursors.", "network": "The steps were listed by rule: the loss of each ligand, the scissions of small fragments, chosen transfers of H and of ligands, and the ways to volatile products. A step outside that list may be faster. A metal complex or silane that any of our cycles doses is taken only in the pose in which it lands, even where a step makes it on the face. Some have a form that is lower by 0.2 to about 2 eV, so such a step can be far too slow. A larger ligand breaks down only by the one or two routes that a rough search with the learned potential PET-MAD found easiest, and takes H in one order. That choice matters: for one Ru precursor, adding other cycles' carbon fragments cut the growth 7 to 600 times, and the precursor's own deposition thousands of times.", "rates": "Harmonic transition-state theory, on the adsorbates' own modes less a saddle's lowest, with those under 50 cm⁻¹ raised to that, and ideal gases with their full entropy. There's no tunnelling, and equivalent paths count once. Diffusion and a molecule's landing in its adsorbed state are assumed to have no barrier. An atom joins or leaves a solid, with no barrier, as a bare adatom. On a flat face a lone one usually lies well above the solid, so the last ligand may leave more easily at a real step or island. A metal atom can also do so with one of the face's O, as at a kink, and in a further run with one halogen. Either can give etching, which may or may not be real. Where DFT's layers of a compound film's own elements, or of Al or Zn, gather into islands, atoms also pass straight between those and the solids, which can speed etching as well as growth, though a step's values are a lone adatom's. Other atoms first have to leave theirs.", "simulation": "Our own mean-field rate equations, with 15 sites a nm² and nothing fitted to measurements, ran from the clean face for up to 100 cycles. Residues can go on building up for thousands, so even a growth that isn't marked as still changing may later fall, or stop. By-products never return, one with a metal, Si or B but no C or H leaves no faster than its vapour pressure in that functional allows (where it isn't also a reactant, and the calculated solids and 100 Pa of O2 can make it up; RPBE's is often many powers of ten above the others', and can give false etching), and the face keeps its structure. In a cycle, residues stay on top and block the face, and a solid that their chemical potentials favour is only noted. The precursor was also run by itself, on the steps that all its cycles on this face share, and once more with its metal's carbides, nitrides, oxides and phosphides free to grow and one atomic layer of the film within reach. Any carbon of its own can also become graphite, with no barrier, in a third such run, and in no other. In those three its own O, and its N except on a nitride, are crowded as its other fragments are. No other solid has a surface of its own, so the model can miss the growth of an oxide that ends a real window. The cycles ended sooner only where they repeated exactly, or were very slow to integrate. Any others are marked as still changing if their deposit varied by over 5% plus 0.005 atoms a nm² in the last 30, unless they swing. A swing's mean can depend on the time steps. Bare foreign adatoms that are under 1e-20 a site name no solid, unless the face also holds islands of them, or bare carbon chains.", "crowding": "A fragment's binding weakens as in DFT's layers of it, or of one with the same two or more atoms other than H, and steeply beyond the densest, which a small cell can make too sharp for a large ligand. Any other, and NH3, is raised by the layer's spreading pressure times its van der Waals footprint, and if it's volatile by at most its binding. Any attraction in DFT's layers is left out, unless single atoms gather into islands. A gas with a calculated vapour pressure counts as volatile above 1e-4 Pa, a sharp switch that can itself start or stop the growth. Only this cycle's own layers lend their curves, so another cycle on this face may crowd the same fragment differently. A molecule that may lie on top of the layer takes almost no room, so one that evaporates slowly can pile up past a layer. A metal complex's saddle is raised as its reactants are, and any other by the mean of its two sides. There are no hydrogen bonds between unlike species, so NH3 and H2O are hindered too much. In 5678 of our rev-vdW-DF2 calculations of a fragment or a saddle in a layer of another, made after this rule was chosen, the mean rise was 0.52 eV, and 0.80 eV by this rule, whose mean error was 0.50 eV (77% of the rises' mean size). 40% of those layers were of O, CO, Cl or F, and 75% on pure metals. A full layer can jam, since a step's products need their whole size in it, which can give a false lack of growth. Growth can be very sensitive to those sizes: making one residue 7% smaller cut one cycle's a hundredfold, and giving fragments that differ only in H their own sizes, in place of one, moved some onsets by over 200 K, in several functionals alike. The model also assumes that H crowds only H, that bare metal atoms crowd only each other, that a co-reactant's own O, N, halogen, Si, B, Al or Zn species crowd only each other (but for O beside a halide or oxide precursor), and that all the rest crowd each other. In DFT's layers those groups do crowd each other. The assumption stands in for a real layer's defects and for reactions on top of it, so the groups' amounts can add up to more than a real face holds. One further run has a single group. Where a layer was calculated in two cells, and its lone fragment binds more strongly in the wider one than in the narrower, that gain is left out, as is any smaller repulsion."}, "checks_against_measurements": ["This model missed our pass mark against published processes (70% of each outcome right, and temperatures within 50 K, better than guessing their median and 75% in order). So did an earlier version, whose cases guided its changes. It ran at its own doses, on flat faces, and is fitted to no case, but wasn't built blind to any. Growth counted, self-limited or not, at any temperature that the paper tried, unless one foreign solid stayed favoured. The figures are rev-vdW-DF2's. Its new cases are too few for a pass. Of 6 processes that grew the metal, it grew it in 3, but all of those are just old cases with one more dose. In 6 that grew an oxide or a nitride, it grew no metal, but nothing else either. For 7 precursors, its temperatures of decomposition were a mean 219 K from the published ones (42% of the absolute temperature; +162 K with its sign), or 120 K (23%; +40 K) if their carbon can become graphite, against 85 K for guessing their median. Many of the published ones are only upper bounds, and one is disputed. On the old cases, which are no test of the changes, it grew the metal in 19 of the 24 that did (RPBE in 4, and rev-vdW-DF2 in 2 if every adsorbate crowds every other), and wrongly in 3 of the 11 that didn't. It was off by 78 K (16%; +58 K) in 18 lowest reported temperatures of growth, against 47 K for guessing, and by 267 K (50%; +255 K) in 8 of decomposition, or 126 K (24%; +37 K) with graphite, against 86 K. Temperatures outside 50 to 650 °C count as those ends, and without graphite 9 of the 15 precursors didn't decompose below 650 °C. Most of the processes that grew the metal burn the ligands of Ru, Rh or Ir, and none confirms the model's growth from a chloride, or of a silicide or an aluminide.", "Against the tabulated enthalpies of 26 whole reactions of 12 precursors (halides, carbonyls and RuO₄), for each molecule of precursor, the mean absolute error was 1.57 eV (47% of the mean size) in rev-vdW-DF2, 1.59 (47%) in r²SCAN+rVV10, 1.94 (57%) in optB88-vdW and 1.76 (52%) in RPBE. Every one was too far uphill in every method, so the methods' spread doesn't show this error. VASP repeated three of them in all but RPBE, and was a further 0.05 to 0.36 eV uphill (2% to 13% of the error). In rev-vdW-DF2, 93 differences between them of over 0.3 eV (5.1 on average) were 15% off, and 95% had the right sign. So rev-vdW-DF2 missed our pass mark (0.5 eV and 15%). For 3 that burn two precursors' ligands, the mean absolute error was 5.53 eV (8.9% of the mean size) in rev-vdW-DF2, 4.46 (7.1%) in r²SCAN+rVV10, 5.67 (9.1%) in optB88-vdW and 4.88 (7.8%) in RPBE. So rev-vdW-DF2 missed our pass mark (the same).", "Against 15 barriers of small molecules on Ru, Rh, Ir and NiAl, derived from measurements (three are those of functionals that match molecular beams, one of them RPBE), the mean absolute error was 0.41 eV (46% of the mean size) in rev-vdW-DF2, 0.50 (55%) in r²SCAN+rVV10, 0.35 (39%) in optB88-vdW and 0.16 (18%) in RPBE. On average rev-vdW-DF2 put the 7 from the gas 0.56 eV (77%) too low, the 5 splittings on the surface 0.29 eV (31%) too low and the 3 recombinations 0.28 eV (22%) too high. In rev-vdW-DF2, 29 differences between them of over 0.2 eV (0.87 on average) were 58% off, and 86% had the right sign. So rev-vdW-DF2 missed our pass mark (0.2 eV and 25%, with differences under 50% off and 85% right in sign). RPBE met it. Trends between faces are barely tested. No measured case had a halogen, a precursor or a large ligand, or was on Mo or a silicide.", "Against 9 binding energies of H, O and small molecules on Ru, Rh and Ir, derived from measurements, the mean absolute error was 0.33 eV (29% of the mean size) in rev-vdW-DF2, 0.49 (43%) in r²SCAN+rVV10, 0.33 (29%) in optB88-vdW and 0.29 (25%) in RPBE. In rev-vdW-DF2, all of them were too strong. RPBE's error is mostly that of NH₃ and two alkanes, which it binds too weakly or not at all. In rev-vdW-DF2, 7 differences between them of over 0.2 eV (0.61 on average) were 25% off, and 100% had the right sign. So rev-vdW-DF2 missed our pass mark (0.2 eV and 25%, with differences under 50% off and 85% right in sign). Trends between faces are barely tested. No measured case had a halogen, a precursor or a large ligand, or was on Mo or a compound."], "this_network": {"fragments": 87, "steps": {"with a saddle": 111, "with no saddle on their lowest proposed path": 2, "with an estimated top": 4}, "layers": 12}, "how_steps_are_given": "Each functional's list is the reaction energy and the barrier (electronic, in eV), and log10 of the rate constant per second at 200, 300 and 400 °C. All are for the bare face, and count from reactants that lie apart, so crowding changes them. A rate is the constant times each reactant's coverage, and a landing's is for one site at its dose's pressure. The bonds and the prefactor are rev-vdW-DF2's, and the prefactor goes with the electronic barrier at 300 °C. The lists of fastest steps rank only scissions, chosen transfers and desorption, and not additions or most other reverse steps, which may be faster.", "cycle": {"simulation": "rev-vdW-DF2's at 400 °C", "outcome": "self-limited growth", "its last cycle's balance for each Ir atom, to two figures, without traces but with side reactions, which an endless supply of gas can make huge": "Ir(EtCp)(cod)(g) + 30 H2O(g) → Ir(s) + 15 CO2(g) + 0.17 CO(g) + 40 H2(g)", "route": "One closed route along that cycle's net flows, for one unit of Ir. Others run beside it, so its net reaction needn't be the balance.", "net": {"reaction": "Ir(EtCp)(cod)(g) + 30 H2O(g) → Ir(s) + 15 CO2(g) + 81/2 H2(g)", "electronic energy, and free energy at 200, 300 and 400 °C with each gas at 1 bar, in eV": {"rev-vdW-DF2": [14.35, -5.64, -8.3, -11.08], "r²SCAN+rVV10": [17.59, -2.4, -5.07, -7.84], "optB88-vdW": [12.7, -7.29, -9.95, -12.73], "RPBE": [12.6, -7.39, -10.06, -12.83]}, "agreement": "The functionals agree on the sign at 300 °C, where they differ by up to 4.99 eV, or 60% of its mean size.", "by_other_methods": {"about": "Enthalpy at 298 K, partly from measurement. The gases and the solid's free atoms are in each method, in Gaussians, with rev-vdW-DF2's vibrations. The atoms condense by their elements' measured enthalpies of sublimation (CRC Handbook, 2000), and a compound forms from its elements in rev-vdW-DF2. It has no spin–orbit coupling, whose lowering of a heavy atom would put deposition further downhill. No rate or simulation uses it. Against the tabulated enthalpies of 12 reductions of gaseous halides and oxides by H₂, the mean absolute error was 0.46 eV (20% of the mean size) in ωB97M-V, 0.55 (23%) in ωB97M(2) and 0.35 (15%) in CCSD(T). So ωB97M-V missed our pass mark (0.5 eV and 15%). On the 26 reactions by which the slabs' methods were checked, the mean absolute error was 0.72 eV (21% of the mean size) in ωB97M-V, 0.85 (25%) in ωB97M(2) and 0.32 (9.4%) in CCSD(T). On the 3 that burn ligands, the mean absolute error was 1.68 eV (2.7% of the mean size) in ωB97M-V, 1.68 (2.7%) in ωB97M(2) and 0.32 (2.1%) in CCSD(T) (on the 1 that gave a value). No scored case had Rh or Ir.", "enthalpy_at_25_°C_eV": {"CCSD(T)": 13.55, "ωB97M-V": 13.4, "ωB97M(2)": 13.06}}}, "doses": [{"dose": "Ir(EtCp)(cod)", "sum": "Ir(EtCp)(cod)(g) → Ir(s) + CCHCHC(C)CHC* + 2 CCHCHC* + 7 H2(g)", "steps": [{"step": "Ir(EtCp)(cod)(g) → Ir(EtCp)(cod)*", "rev-vdW-DF2": [-1.34, 0.0, 3.6, 3.6, 3.5], "r²SCAN+rVV10": [-1.66, 0.0, 3.6, 3.6, 3.5], "optB88-vdW": [-1.46, 0.0, 3.6, 3.6, 3.5], "RPBE": [0.24, 0.24, -4.7, -4.1, -3.6]}, {"step": "Ir(EtCp)(cod)* → Ir(cyclo[CCH2CH2CHCHCH2CH2CH])(EtCp)* + H*", "rev-vdW-DF2": [-2.6, 0.51, 9.6, 10.2, 10.7], "r²SCAN+rVV10": [-3.0, 0.4, 10.8, 11.1, 11.4], "optB88-vdW": [-2.39, 0.58, 8.9, 9.6, 10.2], "RPBE": [-0.9, 1.08, 3.6, 5.2, 6.4], "bonds_at_the_saddle": "C–H 1.68 Å", "log10_prefactor": 14.7}, {"step": "Ir(cyclo[CCH2CH2CHCHCH2CH2CH])(EtCp)* → Ir(EtCp)* + cyclo[CCH2CH2CHCHCH2CH2CH]*", "note": "Its lowest proposed path had no saddle. Any further barrier is the height of a pose on that path over the lowest one.", "rev-vdW-DF2": [0.03, 1.37, 0.2, 2.8, 4.6], "r²SCAN+rVV10": [0.0, 1.45, -0.6, 2.0, 4.0], "optB88-vdW": [0.03, 1.33, 0.7, 3.1, 4.9], "RPBE": [-0.43, 1.27, 1.3, 3.6, 5.3], "log10_prefactor": 14.8}, {"step": "cyclo[CCH2CH2CHCHCH2CH2CH]* → cyclo[CCH2CH2CHCCH2CH2CH]* + H*", "rev-vdW-DF2": [-0.47, 0.14, 12.6, 12.7, 12.7], "r²SCAN+rVV10": [-0.57, 0.07, 13.0, 13.1, 13.1], "optB88-vdW": [-0.37, 0.25, 11.4, 11.7, 11.8], "RPBE": [-0.28, 0.3, 10.9, 11.2, 11.5], "bonds_at_the_saddle": "C–H 1.40 Å", "log10_prefactor": 13.9}, {"step": "cyclo[CCH2CH2CHCCH2CH2CH]* → cyclo[CCH2CH2CHCCHCH2CH]* + H*", "rev-vdW-DF2": [-0.38, 0.32, 10.5, 11.0, 11.3], "r²SCAN+rVV10": [-0.43, 0.3, 10.7, 11.1, 11.4], "optB88-vdW": [-0.33, 0.41, 9.6, 10.2, 10.7], "RPBE": [-0.3, 0.4, 9.7, 10.3, 10.7], "bonds_at_the_saddle": "C–H 1.51 Å", "log10_prefactor": 13.8}, {"step": "cyclo[CCH2CH2CHCCHCH2CH]* → cyclo[CCCH2CH2CCHCH2CH]* + H*", "rev-vdW-DF2": [-0.29, 0.32, 10.6, 11.1, 11.4], "r²SCAN+rVV10": [-0.42, 0.21, 11.7, 12.0, 12.2], "optB88-vdW": [-0.24, 0.41, 9.7, 10.3, 10.8], "RPBE": [-0.27, 0.36, 10.2, 10.8, 11.2], "bonds_at_the_saddle": "C–H 1.46 Å", "log10_prefactor": 13.9}, {"step": "Ir(EtCp)* → Ir(cyclo[C(CHCH3)CHCHCHCH])* + H*", "rev-vdW-DF2": [0.16, 0.78, 5.8, 7.0, 7.9], "r²SCAN+rVV10": [0.04, 0.83, 5.3, 6.6, 7.5], "optB88-vdW": [0.23, 0.81, 5.5, 6.8, 7.7], "RPBE": [0.61, 0.95, 4.0, 5.5, 6.6], "bonds_at_the_saddle": "C–H 1.87 Å", "log10_prefactor": 13.9}, {"step": "cyclo[CCCH2CH2CCHCH2CH]* → cyclo[CCCH2CH2CCCH2CH]* + H*", "rev-vdW-DF2": [-0.07, 0.69, 6.9, 8.0, 8.8], "r²SCAN+rVV10": [-0.18, 0.62, 7.6, 8.6, 9.3], "optB88-vdW": [-0.02, 0.77, 6.0, 7.3, 8.2], "RPBE": [-0.04, 0.74, 6.3, 7.5, 8.4], "bonds_at_the_saddle": "C–H 1.39 Å", "log10_prefactor": 14.0}, {"step": "Ir(cyclo[C(CHCH3)CHCHCHCH])* → Ir* + cyclo[C(CHCH3)CHCHCHCH]*", "rev-vdW-DF2": [-0.03, 0.7, 2.7, 4.2], "r²SCAN+rVV10": [-0.05, 1.29, -0.6, 1.7, 3.3], "optB88-vdW": [0.04, 0.7, 2.7, 4.2], "RPBE": [0.49, 1.71, -5.0, -2.0, 0.2], "bonds_at_the_saddle": "Ir–C 2.68 Å", "log10_prefactor": 13.0}, {"step": "cyclo[CCCH2CH2CCCH2CH]* → CCH2CH2CCCH2CHC*", "rev-vdW-DF2": [-0.8, 1.03, 2.8, 4.6, 5.9], "r²SCAN+rVV10": [-0.93, 1.01, 2.9, 4.7, 6.0], "optB88-vdW": [-0.78, 1.07, 2.3, 4.3, 5.6], "RPBE": [-0.93, 1.03, 2.8, 4.6, 5.9], "bonds_at_the_saddle": "C–C 1.93 Å", "log10_prefactor": 13.6}, {"step": "CCH2CH2CCCH2CHC* → CCH2CH2CCCHCHC* + H*", "rev-vdW-DF2": [0.07, 1.09, 3.6, 5.4, 6.6], "r²SCAN+rVV10": [0.11, 1.2, 2.4, 4.3, 5.7], "optB88-vdW": [0.02, 1.11, 3.4, 5.1, 6.4], "RPBE": [0.02, 1.12, 3.2, 5.0, 6.3], "bonds_at_the_saddle": "C–H 1.46 Å", "log10_prefactor": 14.9}, {"step": "cyclo[C(CHCH3)CHCHCHCH]* → cyclo[C(CHCH2)CHCHCHCH]* + H*", "rev-vdW-DF2": [-0.11, 0.69, 6.5, 7.6, 8.4], "r²SCAN+rVV10": [-0.17, 0.67, 6.8, 7.9, 8.6], "optB88-vdW": [-0.03, 0.81, 5.4, 6.7, 7.6], "RPBE": [0.09, 0.87, 4.6, 6.1, 7.1], "bonds_at_the_saddle": "C–H 1.48 Å", "log10_prefactor": 13.7}, {"step": "cyclo[C(CHCH2)CHCHCHCH]* → cyclo[C(CHCH)CHCHCHCH]* + H*", "rev-vdW-DF2": [0.07, 0.71, 6.8, 8.0, 8.8], "r²SCAN+rVV10": [-0.05, 0.63, 7.7, 8.7, 9.4], "optB88-vdW": [0.15, 0.82, 5.6, 7.0, 7.9], "RPBE": [0.12, 0.77, 6.1, 7.4, 8.3], "bonds_at_the_saddle": "C–H 1.47 Å", "log10_prefactor": 14.2}, {"step": "CCH2CH2CCCHCHC* → CCH2CH2C* + CCHCHC*", "rev-vdW-DF2": [-0.35, 1.54, -2.4, 0.3, 2.3], "r²SCAN+rVV10": [-0.51, 1.61, -3.2, -0.3, 1.7], "optB88-vdW": [-0.17, 1.6, -3.1, -0.3, 1.8], "RPBE": [-0.23, 1.59, -3.0, -0.1, 1.9], "bonds_at_the_saddle": "C–C 1.94 Å", "log10_prefactor": 13.9}, {"step": "cyclo[C(CHCH)CHCHCHCH]* → cyclo[C(CHC)CHCHCHCH]* + H*", "rev-vdW-DF2": [0.06, 0.56, 8.6, 9.4, 10.0], "r²SCAN+rVV10": [0.03, 0.53, 8.9, 9.7, 10.3], "optB88-vdW": [0.1, 0.62, 8.0, 8.9, 9.6], "RPBE": [0.09, 0.58, 8.3, 9.2, 9.8], "bonds_at_the_saddle": "C–H 1.54 Å", "log10_prefactor": 14.3}, {"step": "cyclo[C(CHC)CHCHCHCH]* → cyclo[C(CHC)CCHCHCH]* + H*", "rev-vdW-DF2": [0.53, 1.11, 2.8, 4.6, 5.9], "r²SCAN+rVV10": [0.48, 1.11, 2.7, 4.6, 5.9], "optB88-vdW": [0.61, 1.22, 1.5, 3.6, 5.0], "RPBE": [0.58, 1.19, 1.9, 3.9, 5.3], "bonds_at_the_saddle": "C–H 1.56 Å", "log10_prefactor": 14.3}, {"step": "cyclo[C(CHC)CCHCHCH]* → cyclo[C(CHC)CCCHCH]* + H*", "rev-vdW-DF2": [0.47, 1.09, 3.6, 5.5, 6.9], "r²SCAN+rVV10": [0.55, 1.16, 3.0, 5.0, 6.4], "optB88-vdW": [0.32, 1.01, 4.5, 6.3, 7.5], "RPBE": [0.08, 0.84, 6.3, 7.8, 8.8], "bonds_at_the_saddle": "C–H 1.49 Å", "log10_prefactor": 15.2}, {"step": "cyclo[C(CHC)CCCHCH]* → CCHCHC(C)CHC*", "note": "Its top is the highest of several saddles.", "rev-vdW-DF2": [-0.96, 0.18, 11.5, 11.8, 12.0], "r²SCAN+rVV10": [-1.16, 0.16, 11.7, 11.9, 12.1], "optB88-vdW": [-0.8, 0.26, 10.6, 11.0, 11.3], "RPBE": [-0.69, 0.26, 10.6, 11.0, 11.3], "bonds_at_the_saddle": "C–C 1.81 Å", "log10_prefactor": 13.3}, {"step": "CCH2CH2C* → CCH2CHC* + H*", "rev-vdW-DF2": [0.28, 0.99, 3.7, 5.4, 6.5], "r²SCAN+rVV10": [0.16, 0.93, 4.4, 5.9, 6.9], "optB88-vdW": [0.35, 1.08, 2.8, 4.6, 5.9], "RPBE": [0.43, 1.15, 2.1, 4.0, 5.3], "bonds_at_the_saddle": "C–H 1.63 Å", "log10_prefactor": 14.1}, {"step": "CCH2CHC* → CCHCHC* + H*", "rev-vdW-DF2": [-0.14, 0.8, 5.8, 7.1, 8.0], "r²SCAN+rVV10": [-0.23, 0.75, 6.4, 7.6, 8.4], "optB88-vdW": [-0.08, 0.9, 4.8, 6.2, 7.3], "RPBE": [-0.02, 0.93, 4.5, 6.0, 7.0], "bonds_at_the_saddle": "C–H 1.47 Å", "log10_prefactor": 14.1}, {"step": "2 H* → H2*", "times": "7", "rev-vdW-DF2": [0.96, 1.01, 4.0, 6.0, 7.3], "r²SCAN+rVV10": [1.18, 1.19, 2.2, 4.4, 6.0], "optB88-vdW": [0.88, 0.95, 4.7, 6.5, 7.8], "RPBE": [0.77, 0.93, 4.9, 6.7, 7.9], "bonds_at_the_saddle": "H–H 0.76 Å", "log10_prefactor": 14.9}, {"step": "H2* → H2(g)", "times": "7", "rev-vdW-DF2": [0.05, 0.05, 11.1, 11.0, 11.0], "r²SCAN+rVV10": [0.06, 0.06, 11.0, 10.9, 10.9], "optB88-vdW": [0.06, 0.06, 11.0, 10.9, 10.9], "RPBE": [-0.02, 0.0, 11.8, 11.6, 11.5], "log10_prefactor": 11.4}, {"step": "Ir* → Ir(s)", "reaction_energy_eV": {"rev-vdW-DF2": -1.83, "r²SCAN+rVV10": -1.93, "optB88-vdW": -1.73, "RPBE": -1.72}}]}, {"dose": "H2O", "sum": "CCHCHC(C)CHC* + 2 CCHCHC* + 30 H2O(g) → 15 CO2(g) + 67/2 H2(g)", "steps": [{"step": "CCHCHC(C)CHC* → CCHCHCCHC* + C*", "rev-vdW-DF2": [0.07, 1.46, -2.2, 0.4, 2.3], "r²SCAN+rVV10": [-0.01, 1.42, -1.8, 0.8, 2.6], "optB88-vdW": [0.04, 1.51, -2.7, 0.1, 2.0], "RPBE": [0.05, 1.61, -3.8, -0.9, 1.2], "bonds_at_the_saddle": "C–C 2.71 Å", "log10_prefactor": 13.3}, {"step": "CCHCHCCHC* → CHCCHCHC* + C*", "rev-vdW-DF2": [0.17, 1.29, -0.2, 2.1, 3.8], "r²SCAN+rVV10": [0.1, 1.31, -0.5, 1.9, 3.6], "optB88-vdW": [0.2, 1.27, -0.1, 2.2, 3.9], "RPBE": [0.21, 1.31, -0.4, 1.9, 3.6], "bonds_at_the_saddle": "C–C 2.23 Å", "log10_prefactor": 13.4}, {"step": "CHCCHCHC* → CCHCHC* + CH*", "note": "Its lowest proposed path had no saddle. Any further barrier is the height of a pose on that path over the lowest one.", "rev-vdW-DF2": [-0.46, 3.3, 4.9, 6.1], "r²SCAN+rVV10": [-0.66, 0.95, 3.2, 4.9, 6.1], "optB88-vdW": [-0.28, 0.99, 2.8, 4.5, 5.8], "RPBE": [-0.27, 0.98, 2.9, 4.6, 5.8], "log10_prefactor": 13.2}, {"step": "CCHCHC* → CHCHC* + C*", "times": "3", "rev-vdW-DF2": [0.53, 1.65, -3.9, -0.9, 1.2], "r²SCAN+rVV10": [0.42, 1.69, -4.3, -1.3, 0.9], "optB88-vdW": [0.54, 1.65, -4.0, -0.9, 1.2], "RPBE": [0.57, 1.69, -4.3, -1.2, 0.9], "bonds_at_the_saddle": "C–C 2.13 Å", "log10_prefactor": 13.6}, {"step": "CHCHC* → CHC* + CH*", "times": "3", "rev-vdW-DF2": [0.0, 1.27, 0.6, 2.9, 4.5], "r²SCAN+rVV10": [-0.08, 1.32, 0.2, 2.5, 4.1], "optB88-vdW": [0.05, 1.3, 0.4, 2.7, 4.3], "RPBE": [0.01, 1.29, 0.5, 2.8, 4.4], "bonds_at_the_saddle": "C–C 2.00 Å", "log10_prefactor": 14.1}, {"step": "H2O(g) → H2O*", "times": "30", "rev-vdW-DF2": [-0.53, 0.0, 5.3, 5.2, 5.2], "r²SCAN+rVV10": [-0.7, 0.0, 5.3, 5.2, 5.2], "optB88-vdW": [-0.52, 0.0, 5.3, 5.2, 5.2], "RPBE": [-0.08, 0.0, 3.5, 3.5, 3.6]}, {"step": "CHC* → CH* + C*", "times": "3", "rev-vdW-DF2": [-0.72, 0.72, 5.1, 6.4, 7.3], "r²SCAN+rVV10": [-0.79, 0.73, 5.1, 6.4, 7.3], "optB88-vdW": [-0.68, 0.74, 5.0, 6.3, 7.2], "RPBE": [-0.65, 0.76, 4.8, 6.1, 7.1], "bonds_at_the_saddle": "C–C 2.29 Å", "log10_prefactor": 12.8}, {"step": "H2O* → OH* + H*", "times": "30", "rev-vdW-DF2": [0.23, 0.79, 5.2, 6.3, 7.1], "r²SCAN+rVV10": [0.18, 0.86, 4.5, 5.7, 6.6], "optB88-vdW": [0.23, 0.81, 5.0, 6.2, 7.0], "RPBE": [0.38, 0.87, 4.4, 5.7, 6.6], "bonds_at_the_saddle": "O–H 1.48 Å", "log10_prefactor": 13.3}, {"step": "CH* → C* + H*", "times": "7", "rev-vdW-DF2": [0.47, 1.1, 2.6, 4.5, 5.8], "r²SCAN+rVV10": [0.37, 1.05, 3.2, 4.9, 6.2], "optB88-vdW": [0.5, 1.9, 3.9, 5.3], "RPBE": [0.54, 1.9, 3.9, 5.3], "bonds_at_the_saddle": "C–H 1.53 Å", "log10_prefactor": 14.2}, {"step": "OH* + C* → COH*", "times": "15", "rev-vdW-DF2": [-0.81, 0.9, 3.6, 5.3, 6.5], "r²SCAN+rVV10": [-0.68, 1.03, 2.3, 4.2, 5.5], "optB88-vdW": [-0.81, 0.89, 3.7, 5.4, 6.6], "RPBE": [-1.01, 0.8, 4.7, 6.2, 7.2], "bonds_at_the_saddle": "C–O 2.12 Å", "log10_prefactor": 13.2}, {"step": "COH* → CO* + H*", "times": "15", "rev-vdW-DF2": [-0.7, 1.08, 2.9, 4.6, 5.8], "r²SCAN+rVV10": [-0.79, 1.15, 2.1, 4.0, 5.3], "optB88-vdW": [-0.8, 1.11, 2.5, 4.3, 5.6], "RPBE": [-0.86, 1.13, 2.3, 4.1, 5.4], "bonds_at_the_saddle": "O–H 1.33 Å", "log10_prefactor": 14.1}, {"step": "OH* → H* + O*", "times": "15", "rev-vdW-DF2": [-0.26, 0.92, 4.7, 6.2, 7.2], "r²SCAN+rVV10": [-0.29, 1.03, 3.5, 5.2, 6.4], "optB88-vdW": [-0.25, 0.96, 4.4, 5.9, 7.0], "RPBE": [-0.2, 0.97, 4.2, 5.8, 6.8], "bonds_at_the_saddle": "O–H 1.43 Å", "log10_prefactor": 14.3}, {"step": "CO* + O* → CO2*", "times": "15", "rev-vdW-DF2": [0.8, 1.28, -0.9, 1.5, 3.2], "r²SCAN+rVV10": [0.99, 1.42, -2.3, 0.4, 2.2], "optB88-vdW": [0.75, 1.3, -1.0, 1.4, 3.0], "RPBE": [0.36, 1.35, -1.5, 1.0, 2.7], "bonds_at_the_saddle": "O–C 1.76 Å", "log10_prefactor": 12.8}, {"step": "CO2* → CO2(g)", "times": "15", "rev-vdW-DF2": [0.17, 0.17, 12.3, 12.5, 12.6], "r²SCAN+rVV10": [0.26, 0.26, 11.4, 11.7, 11.9], "optB88-vdW": [0.22, 0.22, 11.8, 12.0, 12.2], "RPBE": [-0.1, 0.0, 13.0, 13.1, 13.1], "log10_prefactor": 14.0}, {"step": "2 H* → H2*", "times": "67/2", "values": "as above"}, {"step": "H2* → H2(g)", "times": "67/2", "values": "as above"}]}]}, "competing_reactions": {"fastest_steps_of_each_reactant_and_ligand": {"Ir(EtCp)(cod)*": [{"step": "Ir(EtCp)(cod)* → Ir(cyclo[CCH2CH2CHCHCH2CH2CH])(EtCp)* + H*", "values": "as above"}, {"step": "Ir(EtCp)(cod)* → Ir(cyclo[C(CHCH3)CHCHCHCH])(cod)* + H*", "rev-vdW-DF2": [-2.92, 0.54, 8.8, 9.5, 9.9], "r²SCAN+rVV10": [-3.35, 0.43, 10.0, 10.4, 10.8], "optB88-vdW": [-2.7, 0.67, 7.4, 8.3, 9.0], "RPBE": [-1.21, 1.11, 2.7, 4.4, 5.7], "bonds_at_the_saddle": "C–H 1.53 Å", "log10_prefactor": 14.2}, {"step": "Ir(EtCp)(cod)* → Ir(EtCp)(cod)(g)", "rev-vdW-DF2": [1.34, 1.34, 4.5, 6.8, 8.4], "r²SCAN+rVV10": [1.66, 1.66, 1.1, 4.0, 6.0], "optB88-vdW": [1.46, 1.46, 3.2, 5.7, 7.5], "RPBE": [-0.24, 0.0, 13.0, 13.1, 13.1], "log10_prefactor": 18.6}], "H2O*": [{"step": "H2O* → H2O(g)", "rev-vdW-DF2": [0.53, 0.53, 10.0, 10.8, 11.3], "r²SCAN+rVV10": [0.7, 0.7, 8.2, 9.3, 10.1], "optB88-vdW": [0.52, 0.52, 10.1, 10.9, 11.4], "RPBE": [0.08, 0.08, 13.0, 13.1, 13.1], "log10_prefactor": 15.5}, {"step": "H2O* + O* → 2 OH*", "rev-vdW-DF2": [0.49, 0.49, 6.8, 7.7, 8.4], "r²SCAN+rVV10": [0.47, 0.47, 7.0, 7.9, 8.5], "optB88-vdW": [0.48, 0.48, 6.8, 7.8, 8.4], "RPBE": [0.58, 0.58, 5.8, 6.9, 7.7], "bonds_at_the_saddle": "O–H 1.23 Å, H–O 1.20 Å", "log10_prefactor": 12.0}, {"step": "H2O* → OH* + H*", "values": "as above"}], "(EtCp)*": [{"step": "(EtCp)* → cyclo[C(CHCH3)CHCHCHCH]* + H*", "rev-vdW-DF2": [-0.56, 0.42, 9.7, 10.3, 10.8], "r²SCAN+rVV10": [-0.69, 0.35, 10.5, 10.9, 11.3], "optB88-vdW": [-0.5, 0.51, 8.7, 9.5, 10.0], "RPBE": [-0.36, 0.56, 8.2, 9.0, 9.7], "bonds_at_the_saddle": "C–H 1.39 Å", "log10_prefactor": 14.0}], "cod*": [{"step": "cod* → cyclo[CCH2CH2CHCHCH2CH2CH]* + H*", "rev-vdW-DF2": [-0.43, 0.13, 12.6, 12.6, 12.6], "r²SCAN+rVV10": [-0.46, 0.09, 13.0, 12.9, 12.9], "optB88-vdW": [-0.35, 0.25, 11.3, 11.5, 11.7], "RPBE": [-0.35, 0.22, 11.5, 11.8, 11.9], "bonds_at_the_saddle": "C–H 1.46 Å", "log10_prefactor": 13.7}, {"step": "cod* → cod(g)", "rev-vdW-DF2": [2.07, 2.07, -2.9, 0.9, 3.6], "r²SCAN+rVV10": [2.54, 2.54, -7.9, -3.2, 0.1], "optB88-vdW": [1.95, 1.95, -1.6, 2.0, 4.5], "RPBE": [-0.05, 0.0, 13.0, 13.1, 13.1], "log10_prefactor": 19.2}]}, "the_precursor_alone": {"about": "One dose and purge of the precursor on the clean face at 400 °C, in rev-vdW-DF2's simulation.", "gases_given_off_less_taken_up_per_nm2": {"H2(g)": 8.6, "Ir(EtCp)(cod)(g)": -1.3}, "left_on_each_nm2": {"CCHCHC*": 2.1, "CCHCHCCHC*": 1.3, "CCHCHC(C)CHC*": 0.38}, "one_of_its_routes": "Ir(EtCp)(cod)(g) → Ir(s) + CCHCHC(C)CHC* + 2 CCHCHC* + 7 H2(g)", "steps": [{"step": "Ir(EtCp)(cod)(g) → Ir(EtCp)(cod)*", "values": "as above"}, {"step": "Ir(EtCp)(cod)* → Ir(cyclo[CCH2CH2CHCHCH2CH2CH])(EtCp)* + H*", "values": "as above"}, {"step": "Ir(cyclo[CCH2CH2CHCHCH2CH2CH])(EtCp)* → Ir(EtCp)* + cyclo[CCH2CH2CHCHCH2CH2CH]*", "values": "as above"}, {"step": "cyclo[CCH2CH2CHCHCH2CH2CH]* → cyclo[CCH2CH2CHCCH2CH2CH]* + H*", "values": "as above"}, {"step": "cyclo[CCH2CH2CHCCH2CH2CH]* → cyclo[CCH2CH2CHCCHCH2CH]* + H*", "values": "as above"}, {"step": "cyclo[CCH2CH2CHCCHCH2CH]* → cyclo[CCCH2CH2CCHCH2CH]* + H*", "values": "as above"}, {"step": "Ir(EtCp)* → Ir(cyclo[C(CHCH3)CHCHCHCH])* + H*", "values": "as above"}, {"step": "cyclo[CCCH2CH2CCHCH2CH]* → cyclo[CCCH2CH2CCCH2CH]* + H*", "values": "as above"}, {"step": "Ir(cyclo[C(CHCH3)CHCHCHCH])* → Ir* + cyclo[C(CHCH3)CHCHCHCH]*", "values": "as above"}, {"step": "cyclo[CCCH2CH2CCCH2CH]* → CCH2CH2CCCH2CHC*", "values": "as above"}, {"step": "CCH2CH2CCCH2CHC* → CCH2CH2CCCHCHC* + H*", "values": "as above"}, {"step": "cyclo[C(CHCH3)CHCHCHCH]* → cyclo[C(CHCH2)CHCHCHCH]* + H*", "values": "as above"}, {"step": "cyclo[C(CHCH2)CHCHCHCH]* → cyclo[C(CHCH)CHCHCHCH]* + H*", "values": "as above"}, {"step": "CCH2CH2CCCHCHC* → CCH2CH2C* + CCHCHC*", "values": "as above"}, {"step": "cyclo[C(CHCH)CHCHCHCH]* → cyclo[C(CHC)CHCHCHCH]* + H*", "values": "as above"}, {"step": "cyclo[C(CHC)CHCHCHCH]* → cyclo[C(CHC)CCHCHCH]* + H*", "values": "as above"}, {"step": "cyclo[C(CHC)CCHCHCH]* → cyclo[C(CHC)CCCHCH]* + H*", "values": "as above"}, {"step": "cyclo[C(CHC)CCCHCH]* → CCHCHC(C)CHC*", "values": "as above"}, {"step": "CCH2CH2C* → CCH2CHC* + H*", "values": "as above"}, {"step": "CCH2CHC* → CCHCHC* + H*", "values": "as above"}, {"step": "2 H* → H2*", "times": "7", "values": "as above"}, {"step": "H2* → H2(g)", "times": "7", "values": "as above"}, {"step": "Ir* → Ir(s)", "values": "as above"}]}, "by_thermodynamics": {"about": "Each reactant's most favourable overall reaction by itself or with the film, whatever its rate, among the calculated solids and this network's gases, by rev-vdW-DF2's free energy at 300 °C.", "Ir(EtCp)(cod)": {"reaction": "Ir(EtCp)(cod)(g) → Ir(s) + 39/4 C(s) + 21/4 CH4(g)", "electronic energy, and free energy at 200, 300 and 400 °C with each gas at 1 bar, in eV": {"rev-vdW-DF2": [-5.79, -8.85, -9.42, -9.96], "r²SCAN+rVV10": [-5.97, -9.03, -9.59, -10.14], "optB88-vdW": [-5.98, -9.04, -9.61, -10.15], "RPBE": [-5.19, -8.25, -8.82, -9.37]}, "agreement": "The functionals agree on the sign at 300 °C, where they differ by up to 0.79 eV, or 8% of its mean size."}, "H2O": "none"}, "decomposition_in_the_gas": {"method": "Single points in Gaussian bases in our DFT code, on PBE0-D3(BJ) structures, for the single steps that a search with the learned potential OrbMol-v2 found likeliest. Saddles have transition-state theory's rates, and bonds that break without one a ceiling, from rejoining at every collision. The rates are for 10 Pa of the vapour in 100 Pa of N2, and are forward ones alone, so less is lost where the products rejoin. Surfaces, chains and routes of several steps aren't counted, and can be far faster. Against 5 measured rates of silanes' and aluminium alkyls' eliminations at high pressure, the rates were off by a mean factor of 18.1 in ωB97M-V, 19.8 in PBE0-D3(BJ) and 86.0 in r²SCAN-D4. As free-energy barriers, in ωB97M-V, 8 differences between them of over 0.2 eV (0.68 on average) were 29% off, and 100% had the right sign. So ωB97M-V missed our pass mark (tenfold, with differences under 50% off and 85% right in sign). No transition metal's rate was checked, nor the slowing at low pressure. These rates aren't in the simulation.", "Ir(EtCp)(cod)": {"fastest_at_400_°C": "Ir(EtCp)(cod) → Ir(cyclo[C(CH2)CHCHCHCH])(cod) + CH3", "doubts": ["A cyclic diene can pass its hydrogens to the metal and on to another ligand, or lose them as H2, in several steps, which the total lacks."], "log10 of a ceiling on the calculated channels' forward rate per second at 200, 300 and 400 °C": {"ωB97M-V": [-18.6, -12.0, -7.3], "PBE0-D3(BJ)": [-16.9, -10.6, -6.1], "r²SCAN-D4": [-13.4, -7.7, -3.7], "ωB97M(2)": [-18.9, -12.2, -7.5]}}, "H2O": {"fastest_at_400_°C": "H2O → OH + H", "log10 of a ceiling on the calculated channels' forward rate per second at 200, 300 and 400 °C": {"ωB97M-V": [-45.4, -36.0, -29.4], "PBE0-D3(BJ)": [-44.1, -35.0, -28.5], "r²SCAN-D4": [-44.1, -34.9, -28.5], "ωB97M(2)": [-45.7, -36.3, -29.6], "CCSD(T)": [-45.7, -36.3, -29.6]}}}}, "simulated_growth": {"about": "Simulated every 25 °C. Growth is the metal's atoms a nm² in the last cycle, and counts from 0.15. It's unlimited, as in chemical vapour deposition, if it's over 30 or if a dose of the precursor by itself still deposits over a quarter as much after 200 to 1,900 s of it, on the shared steps, which lack any traps or routes that this cycle's add. That deposit may then still be changing, by tenfold or more. What one reactant deposits otherwise is named at about that share, and etching is a net loss of the metal. Such rates assume an endless supply of gas. Self-limited growth needn't be saturated, since the cycle may clear the residues that stop a reactant by itself. A window is where growth is self-limited, the metal's share of the deposit is within 9 at.% of the film's, the precursor doesn't go on depositing with its residues, and no foreign solid is named. One is named only if it's favoured at the end of every dose (in unlimited growth, of the precursor's), among the elements and the incomplete set of compounds, nearly all binary, that were calculated. The face also has to hold over one atom a nm² of each of its foreign elements, even if only in whole ligands, so a solid may be favoured within a window too. Of several, the one that gains most for each of its atoms is named, though another may be more stable. Where the cycles swing, and no solid passes that test in all of them, one that passes it in over half of them is named. All four functionals put every checked deposition from a halide, a carbonyl or RuO4 too far uphill, by about half of its enthalpy's mean size, so a lack of growth, or etching, may be false even where they agree.", "doubt": "The precursor's carbon has no sink in the model's main runs, so any that stays shuts the face, and limits the growth by assumption. A lack of deposition by the precursor alone, or a window's upper end, is therefore no sign that it's stable. In the other limit, if its carbon can also become graphite with no barrier, which may be too easy, the precursor alone first goes on depositing at 350 °C in rev-vdW-DF2. Only bare C atoms and chains become graphite, so any other fragments can jam the face, and delay that by over 100 K. ", "rev-vdW-DF2": {"outcomes": {"50 °C": "no growth of Ir", "75 to 350 °C": "no growth of Ir, with solid C favoured", "375 to 650 °C": "self-limited growth"}, "°C": [100, 150, 200, 250, 300, 350, 400], "Ir in a cycle": [0, 0, 0, 0, 0, 0, 1.3], "Ir from the precursor alone, with no sink for its carbon": [0, 0, 0, 0, 0, 0, 0], "Ir from the precursor alone, if its residues can form solids, and its carbon graphite, with no barrier": [0, 0, 0, 0, 0, 0.86, 2.1], "C left in broken ligands by its first dose": [12, 14, 20, 20, 20, 20, 19], "at_350_°C_where_the_cycles_give_no_growth": {"left_on_each_nm2": {"O*": 7.8, "CCHCHC*": 2.0, "CCHCHCCHC*": 1.9}}}, "r²SCAN+rVV10": {"outcomes": {"50 °C": "no growth of Ir", "75 to 425 °C": "no growth of Ir, with solid C favoured", "450 to 650 °C": "self-limited growth"}, "°C": [100, 150, 200, 250, 300, 350, 400], "Ir in a cycle": [0, 0, 0, 0, 0, 0, 0], "Ir from the precursor alone, with no sink for its carbon": [0, 0.015, 0, 0, 0, 0, 0], "Ir from the precursor alone, if its residues can form solids, and its carbon graphite, with no barrier": [0, 0.015, 0, 0, 0, 0, 0], "where_the_layer_swings_from_cycle_to_cycle_so_that_the_last_ones'_mean_is_given": "425 °C", "C left in broken ligands by its first dose": [12, 12, 19, 21, 21, 21, 20], "at_400_°C_where_the_cycles_give_no_growth": {"left_on_each_nm2": {"O*": 7.8, "CCHCHC*": 2.0, "CCHCHCCHC*": 1.9, "CCH2CH2CCCHCHC*": 0.073}}}, "optB88-vdW": {"outcomes": {"50 °C": "no growth of Ir", "75 to 300 °C": "no growth of Ir, with solid C favoured", "325 °C": "self-limited growth, with solid C favoured", "350 to 400 °C": "no growth of Ir, with solid C favoured", "425 °C": "self-limited growth, with solid C favoured", "450 to 650 °C": "self-limited growth"}, "°C": [100, 150, 200, 250, 300, 350, 400], "Ir in a cycle": [0.0062, 0, 0, 0, 0, 0, 0], "Ir from the precursor alone, with no sink for its carbon": [0, 0, 0, 0, 0, 0, 0], "Ir from the precursor alone, if its residues can form solids, and its carbon graphite, with no barrier": [0, 0, 0, 0, 0, 1.4, 1.9], "where_the_layer_swings_from_cycle_to_cycle_so_that_the_last_ones'_mean_is_given": "425 °C", "C left in broken ligands by its first dose": [11, 15, 21, 21, 21, 21, 20], "at_300_°C_where_the_cycles_give_no_growth": {"left_on_each_nm2": {"O*": 7.8, "CCHCHC*": 4.0, "CCHCHCCHC*": 0.25, "CCH2CH2CCCHCHC*": 0.079}}}, "RPBE": {"outcomes": {"50 to 650 °C": "no growth of Ir"}, "°C": [100, 150, 200, 250, 300, 350, 400], "Ir in a cycle": [0, 0, 0, 0, 0, 0, 0], "Ir from the precursor alone, with no sink for its carbon": [0, 0, 0, 0, 0, 0, 0], "Ir from the precursor alone, if its residues can form solids, and its carbon graphite, with no barrier": [0, 0, 0, 0, 0, 0, 0], "C left in broken ligands by its first dose": [0, 0, 0, 0, 0, 0, 0], "at_400_°C_where_the_cycles_give_no_growth": {"left_on_each_nm2": {"O*": 3.9}}}, "rev-vdW-DF2, if every adsorbate crowds every other": {"50 to 75 °C": "no growth of Ir", "100 to 350 °C": "no growth of Ir, with solid C favoured", "375 °C": "self-limited growth, with solid C favoured", "400 to 650 °C": "self-limited growth"}}, "one_simulated_cycle": {"about": "Cycle 3 of rev-vdW-DF2's simulation at 400 °C, on each nm². Only the largest amounts are given.", "doses": [{"dose": "Ir(EtCp)(cod)", "gases_given_off_less_taken_up": {"H2O(g)": 5.0, "H2(g)": 3.8, "Ir(EtCp)(cod)(g)": -1.3, "CO2(g)": 0.32, "CO(g)": 0.095}, "left_after_its_purge": {"CCHCHC*": 2.3, "O*": 2.0, "CCHCHCCHC*": 1.1, "CCHCHC(C)CHC*": 0.41}}, {"dose": "H2O", "gases_given_off_less_taken_up": {"H2(g)": 47, "H2O(g)": -43, "CO2(g)": 18, "CO(g)": 0.12, "O2(g)": 0.016}, "left_after_its_purge": {"O*": 7.8}}]}, "simulated_window_up_to_400_°C": {"rev-vdW-DF2": "375 to 400 °C", "r²SCAN+rVV10": "none", "optB88-vdW": "none", "RPBE": "none", "agreement": "The functionals disagree on whether there is one.", "rev-vdW-DF2, if every adsorbate crowds every other": "400 °C", "what the precursor's own deposition leaves of each window if its carbon can also become graphite with no barrier": {"rev-vdW-DF2": "none"}, "caveat": "Within rev-vdW-DF2's window, a long dose of the precursor by itself favours solid C. It might go on decomposing on that solid, which the model can't show, so a real window may end far lower.", "solids_within_a_cycle": "At 400 °C rev-vdW-DF2 favours solid C after Ir(EtCp)(cod), by 0.69 eV an atom. The model keeps such atoms on top, for another dose to remove, so a real film may be less pure, or that solid.", "self-limited growth, without the window's other conditions": {"rev-vdW-DF2": "375 to 400 °C", "r²SCAN+rVV10": "none", "optB88-vdW": "325 °C", "RPBE": "none"}}}